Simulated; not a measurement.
{"formula": "Ba2Cu3Zn", "space_group": "Fmmm", "property": "plasma frequency and Fermi velocity", "method": {"name": "r²SCAN", "program": "The DFT code and BoltzTraP2 26.3.1", "known_error": "In our tests on 28 metals, its plasma frequencies missed the measured ones by 13% in the median and were mostly too high, most of all in the magnets Fe and FeSn, at 1.7 and 2.6 times the measured."}, "notes": ["BoltzTraP2 interpolated the bands from 832 irreducible k-points. The sums over the Fermi surface are at 300 K, without spin–orbit coupling. The plasma frequency is Drude's, unscreened. All electrons are taken to have one mean free path λ, which isn't calculated. Correlations that make electrons heavier are left out."], "values": {"plasma_frequency_eV": 4.02, "rms_fermi_velocity_1e5_m_per_s": 4.91, "resistivity_times_mean_free_path_1e-16_ohm_m2": 16.6, "lowest_plasma_frequency_eV": 3.19, "highest_plasma_frequency_eV": 4.43, "resistivity_times_mean_free_path_along_best_axis_1e-16_ohm_m2": 14.7, "resistivity_times_mean_free_path_along_worst_axis_1e-16_ohm_m2": 21.2}, "structure": {"cell": {"a": 8.82, "b": 9.116, "c": 15.217}, "sites": [["Ba", "8f", 0.25, 0.25, 0.25], ["Ba", "8h", 0, 0.247, 0], ["Cu", "8i", 0, 0, 0.1647], ["Cu", "16n", 0.2479, 0, 0.0826], ["Zn", "8i", 0, 0, 0.3341]], "relaxed_in": "r²SCAN", "starting_structure": "a calculated one from the Alexandria database"}, "ground_state": {"method": "r²SCAN", "program": "dft", "energy_above_hull_meV_per_atom": 66, "magnetic_order": "none"}, "notes_on_the_results": {"notes": ["The plasma frequency is 4.43 eV along c, 4.31 along a and 3.19 along b, with a root mean square of 4.02. On their own k-mesh, these sums have 0.65 states per eV and atom at the Fermi level.", "The resistivity times λ is 14.7 × 10⁻¹⁶ Ω m² along c, 15.2 along a and 21.2 along b, with a harmonic mean of 16.6."]}, "run_times": {"this_property": ["r²SCAN single point with band energies, 7 runs (12 atoms, 147 k-points): from 9 s (bands at 50 k-points) to 52 s (bands at 322 k-points) on 16 vCPUs, summing to 3.9 min.", "BoltzTraP2, band interpolation and Boltzmann transport, 4 runs (12 atoms, 5 bands): from 4 s (50 irreducible k-points) to 7 s (832 irreducible k-points) on 4 vCPUs (AMD EPYC), summing to 19 s.", "Together these used 64 vCPU-minutes."]}}